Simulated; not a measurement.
{"formula": "Ba3Sr3Ga4", "space_group": "Amm2", "property": "plasma frequency and Fermi velocity", "method": {"name": "r²SCAN", "program": "The DFT code and BoltzTraP2 26.3.1", "known_error": "In our tests on 28 metals, its plasma frequencies missed the measured ones by 13% in the median and were mostly too high, most of all in the magnets Fe and FeSn, at 1.7 and 2.6 times the measured."}, "notes": ["BoltzTraP2 interpolated the bands from 258 irreducible k-points. The sums over the Fermi surface are at 300 K, without spin–orbit coupling. The plasma frequency is Drude's, unscreened. All electrons are taken to have one mean free path λ, which isn't calculated. Correlations that make electrons heavier are left out.", "These are the figures of the magnetic order that is given, and can change much with that order."], "caution": "The crystal's structure or ground state is in some doubt; see the notes after the results.", "structure": {"cell": {"a": 5.08, "b": 11.961, "c": 12.195}, "sites": [["Ba", "2a", 0, 0, 0], ["Ba", "4e", 0.5, 0.2483, 0.0854], ["Sr", "2a", 0, 0, 0.6602], ["Sr", "4d", 0, 0.1676, 0.3349], ["Ga", "2b", 0.5, 0, 0.2362], ["Ga", "2b", 0.5, 0, 0.4403], ["Ga", "4e", 0.5, 0.1039, 0.8294]], "relaxed_in": "r²SCAN", "starting_structure": "a calculated one from the Alexandria database"}, "values": {"plasma_frequency_eV": 1.47, "rms_fermi_velocity_1e5_m_per_s": 2.26, "resistivity_times_mean_free_path_1e-16_ohm_m2": 56.4, "lowest_plasma_frequency_eV": 1.43, "highest_plasma_frequency_eV": 1.53, "resistivity_times_mean_free_path_along_best_axis_1e-16_ohm_m2": 54.0, "resistivity_times_mean_free_path_along_worst_axis_1e-16_ohm_m2": 58.0, "spin_polarisation_of_current_percent": 22}, "ground_state": {"method": "r²SCAN", "program": "dft", "energy_above_hull_meV_per_atom": 63, "magnetic_order": "ferrimagnetic"}, "notes_on_the_results": {"notes": ["The plasma frequency is 1.53 eV along b, 1.47 along c and 1.43 along a, with a root mean square of 1.47.", "The resistivity times λ is 54.0 × 10⁻¹⁶ Ω m² along b, 57.6 along c and 58.0 along a, with a harmonic mean of 56.4.", "The mean plasma frequency is 1.15 eV for the majority spin and 0.92 eV for the minority spin, which add in squares. In these sums the two spins have 0.35 and 0.25 states per eV and atom, with root-mean-square velocities of 2.32 and 2.19 × 10⁵ m/s. With one relaxation time, the current's spin polarisation is 22%, in favour of the majority spin.", "The remaining notes are on the crystal's structure and ground state.", "DFT often gives a metal weak moments that the real one lacks, so this one's may not be real."]}, "run_times": {"this_property": ["r²SCAN single point with band energies, 5 runs (10 atoms, 252 k-points, spin-polarised): from 66 s (bands at 46 k-points) to 99 s (bands at 258 k-points) on 16 vCPUs (AMD EPYC), summing to 7.1 min.", "BoltzTraP2, band interpolation and Boltzmann transport, 3 runs (10 atoms): from 3 s (16 bands, 105 irreducible k-points) to 4 s (15 bands, 46 irreducible k-points) on 4 vCPUs (AMD EPYC), summing to 10 s.", "Together these used 1.9 vCPU-hours."]}}